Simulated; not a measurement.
{"material": "PbZr₀.₇₅Ti₀.₂₅O₃/SrZrO₃ on SrZrO₃(001)", "family": "junctions of perovskite oxides", "design": {"substrate": "SrZrO3", "face": "001", "first": "PbZr0.75Ti0.25O3", "second": "SrZrO3"}, "junction": "PbZr₀.₇₅Ti₀.₂₅O₃/SrZrO₃ on SrZrO₃(001)", "structure": "perovskite", "substrate": "SrZrO₃", "face": "(001)", "method": {"program": "dft", "version": "0.2.0 for most permittivities and relaxations of superlattices", "settings": "PAW at 520 eV. Each layer is relaxed in r²SCAN as a strained bulk crystal. Its band edges are those of a dielectric-dependent hybrid, which is PBE0 with its share of exact exchange set once to the inverse of the layer's electronic permittivity in r²SCAN. r²SCAN adds the shifts from a finer k-mesh and from spin–orbit coupling. The potentials at the atoms of an r²SCAN superlattice line up the two layers, whose middles are held while the interfaces relax, and the barriers are the mean of its two interfaces'."}, "check_against_measurements": {"summary": "The barrier for holes was compared with five measured junctions (Schafranek et al., 2011; Treske et al., 2015; Baniecki et al., 2017; Kim et al., 2019; Hoffmann et al., 2026), which are too few for a verdict. Two of the five are photoemission values that their authors think 0.3 and 0.4 eV too small, and two more junctions were left out since laboratories disagree. Its mean error was 0.58 eV in a value, more than the measured values' mean size of 0.34 eV, and 0.43 eV in a change between two junctions, which beats predicting no change (0.73 eV) only through one of the five. Two barriers calculated as 1.1 eV were measured as 0.16 and 0.30 eV, and one calculated as −0.54 eV as 0.15 eV. HSE06, which hadn't been chosen beforehand, did better on the same five, with 0.37 eV in a value and 0.16 eV in a change. The barrier for electrons did worse than predicting no change, with a mean error of 1.2 eV on six junctions, whose values were derived from valence offsets and gaps, or from tunnelling fits that their authors call underestimates (Kim et al., 2017 and 2019; Cho et al., 2021). Alloys and the gaps are unchecked.", "properties": {"barrier for holes": {"bar": "missed, with too few cases, an error in a change of 0.43 eV, against a bar of 0.35 and 0.73 for predicting no change, and an error in a value of 0.58 eV, against a bar of 0.17", "least_change_taken_as_resolved": "0.75 eV"}}, "failed": {"barrier for electrons": "an error in a change of 0.83 eV, against a bar of 0.13 and 0.27 for predicting no change"}}, "warnings": "An alloy is one small ordered cell, the interfaces are undoped, and the atoms don't vibrate. Whether a layer could be grown, or would relax its strain, separate or take another structure, is untested. Each bulk layer keeps a centre of inversion, so a ferroelectric is calculated unpolarised. The superlattice's free planes can polarise. In five junctions with a titanate, barring their moves in the plane changed the r²SCAN line-up by up to 0.05 eV. Relaxed in the DFT code's r²SCAN, eleven alloys' lattice constants lay from 0.1% below to 0.8% above the interpolated ones, so an alloy's strains can be out by that much. Two B cations in equal amounts are in rock-salt order, whose gap may be far from a random alloy's. The layers share an AO plane at one interface and a BO₂ plane at the other, and the barriers are the mean of the two. Those planes leave no charge even where the cations' valences differ, so any electron gas is left out.", "definitions": "The barrier for electrons is the second layer's conduction edge less the first's, and that for holes is the first's valence edge less the second's. Of the four methods, the last is the result, and the only one that the check against measurements speaks of. The substrate only sets the lattice in the plane. Strain is positive under tension, against a lattice that in an alloy is interpolated linearly between calculated ones.", "barriers_from_the_first_layer_into_the_second_eV": {"r²SCAN": {"electrons": 1.182, "holes": 0.707}, "HSE06": {"electrons": 1.047, "holes": 0.996}, "dielectric-dependent hybrid": {"electrons": 1.326, "holes": 1.349}, "that hybrid with spin–orbit coupling": {"electrons": 1.358, "holes": 1.339}}, "calculated_alignment": "straddling (type I)", "layers": [{"material": "PbZr₀.₇₅Ti₀.₂₅O₃", "is_an_ordered_model_of_an_alloy": true, "strains_along_the_cell_vectors_in_the_plane_percent": [0.64, 0.64], "principal_strains_in_the_plane_percent": [0.64, 0.64], "strain_along_the_growth_percent": -0.39, "mean_bonds_A": {"Zr–O": 2.104, "Ti–O": 2.0}, "mean_B_O_B_angles_degrees": {"in the plane": 160.9, "across the plane": 160.6}, "electronic_permittivity_r2scan": 6.31, "share_of_exact_exchange": 0.159, "orbitals_of_the_edges_r2scan": {"valence": {"O 2p": 0.77, "Pb 6s": 0.224}, "conduction": {"O 2p": 0.014, "Zr 4d": 0.224, "Ti 3d": 0.735, "Pb 6p": 0.024}}, "gap_eV": {"r²SCAN": 2.395, "HSE06": 3.259, "dielectric-dependent hybrid": 3.257, "that hybrid with spin–orbit coupling": 3.228}, "structure_before_relaxing_A": {"symbols": ["O", "O", "O", "O", "O", "O", "O", "O", "O", "O", "O", "O", "Zr", "Zr", "Zr", "Ti", "Pb", "Pb", "Pb", "Pb"], "cell": [[5.812, 0.0, 0.0], [0.0, 5.812, 0.0], [0.0, 0.0, 8.136761]], "positions": [[1.3077, 1.5983, -0.203396], [4.2137, 1.3077, 0.203396], [1.5983, 4.5043, -0.203396], [4.5043, 4.2137, 0.203396], [0.290633, 0.0, 2.03419], [2.615367, 2.906, 2.03419], [1.3077, 1.5983, 4.271777], [4.2137, 1.3077, 3.864984], [1.5983, 4.5043, 4.271777], [4.5043, 4.2137, 3.864984], [-0.290633, 0.0, 6.102571], [3.196633, 2.906, 6.102571], [0.0, 0.0, 0.0], [2.906, 2.906, 0.0], [0.0, 0.0, 4.06838], [2.906, 2.906, 4.06838], [2.906, 0.0, 2.03419], [0.0, 2.906, 2.03419], [2.906, 0.0, 6.102571], [0.0, 2.906, 6.102571]]}, "structure_after_relaxing_A": {"symbols": ["O", "O", "O", "O", "O", "O", "O", "O", "O", "O", "O", "O", "Zr", "Zr", "Zr", "Ti", "Pb", "Pb", "Pb", "Pb"], "cell": [[5.812, 0.0, 0.0], [0.0, 5.812, 0.0], [0.018848, -0.020253, 8.136438]], "positions": [[1.236822, 1.671264, 7.860756], [4.121812, 1.220149, 0.267557], [1.709037, 4.571598, 7.86888], [4.594027, 4.120483, 0.275682], [0.37718, 0.013708, 2.041776], [2.589133, 2.913262, 2.114262], [1.453908, 1.536611, 4.324387], [4.270919, 1.437101, 3.819279], [1.559929, 4.354646, 4.317159], [4.37694, 4.255136, 3.81205], [5.453668, -0.033961, 6.094662], [3.241715, 2.878485, 6.022175], [-0.0, 0.0, 0.0], [2.906, 2.906, 0.0], [0.009424, -0.010127, 4.068219], [2.915424, 2.895873, 4.068219], [2.932874, -0.030708, 2.098195], [-0.053389, 2.884643, 2.10282], [2.897974, 0.010455, 6.038243], [0.072237, 2.907103, 6.033618]]}}, {"material": "SrZrO₃", "is_an_ordered_model_of_an_alloy": false, "strains_along_the_cell_vectors_in_the_plane_percent": [0.0, 0.0], "principal_strains_in_the_plane_percent": [0.0, 0.0], "strain_along_the_growth_percent": -0.1, "mean_bonds_A": {"Zr–O": 2.1}, "mean_B_O_B_angles_degrees": {"in the plane": 156.2, "across the plane": 155.5}, "electronic_permittivity_r2scan": 4.25, "share_of_exact_exchange": 0.236, "orbitals_of_the_edges_r2scan": {"valence": {"O 2p": 0.979, "Sr 5s": 0.009}, "conduction": {"O 2p": 0.024, "Zr 4d": 0.976}}, "gap_eV": {"r²SCAN": 4.283, "HSE06": 5.302, "dielectric-dependent hybrid": 5.932, "that hybrid with spin–orbit coupling": 5.925}, "structure_before_relaxing_A": {"symbols": ["O", "O", "O", "O", "O", "O", "O", "O", "O", "O", "O", "O", "Zr", "Zr", "Zr", "Zr", "Sr", "Sr", "Sr", "Sr"], "cell": [[5.812, 0.0, 0.0], [0.0, 5.812, 0.0], [0.0, 0.0, 8.22]], "positions": [[1.3077, 1.5983, -0.205485], [4.2137, 1.3077, 0.205485], [1.5983, 4.5043, -0.205485], [4.5043, 4.2137, 0.205485], [0.290621, 0.0, 2.055], [2.615379, 2.906, 2.055], [1.3077, 1.5983, 4.315485], [4.2137, 1.3077, 3.904515], [1.5983, 4.5043, 4.315485], [4.5043, 4.2137, 3.904515], [-0.290621, 0.0, 6.165], [3.196621, 2.906, 6.165], [0.0, 0.0, 0.0], [2.906, 2.906, 0.0], [0.0, 0.0, 4.11], [2.906, 2.906, 4.11], [2.906, 0.0, 2.055], [0.0, 2.906, 2.055], [2.906, 0.0, 6.165], [0.0, 2.906, 6.165]]}, "structure_after_relaxing_A": {"symbols": ["O", "O", "O", "O", "O", "O", "O", "O", "O", "O", "O", "O", "Zr", "Zr", "Zr", "Zr", "Sr", "Sr", "Sr", "Sr"], "cell": [[5.812, 0.0, 0.0], [0.0, 5.812, 0.0], [0.0, 0.0, 8.211578]], "positions": [[1.249176, 1.657868, 7.889033], [4.155176, 1.248132, 0.322545], [1.656824, 4.563868, 7.889033], [4.562824, 4.154132, 0.322545], [0.433001, 0.10454, 2.052894], [2.472999, 3.01054, 2.052894], [1.249176, 1.657868, 4.428333], [4.155176, 1.248132, 3.783244], [1.656824, 4.563868, 4.428333], [4.562824, 4.154132, 3.783244], [5.378999, -0.10454, 6.158683], [3.339001, 2.80146, 6.158683], [0.0, 0.0, 0.0], [2.906, 2.906, 0.0], [0.0, 0.0, 4.105789], [2.906, 2.906, 4.105789], [2.941757, -0.168638, 2.052894], [-0.035757, 2.737362, 2.052894], [2.870243, 0.168638, 6.158683], [0.035757, 3.074638, 6.158683]]}}], "superlattice": {"thicknesses_A": {"PbZr₀.₇₅Ti₀.₂₅O₃": 22.4, "SrZrO₃": 26.7}, "atoms_held": [1, 3, 6, 8, 11, 14, 17, 20, 23, 26, 29, 31, 34, 36, 39, 42, 45, 48, 51, 53, 56, 59, 63, 66, 70, 73, 76, 79, 82, 85, 89, 92, 95, 98, 102, 105, 108, 111, 115, 118], "structure_before_relaxing_A": {"symbols": ["O", "O", "O", "O", "O", "O", "O", "O", "O", "O", "O", "O", "O", "O", "O", "O", "O", "O", "O", "O", "O", "O", "O", "O", "O", "O", "O", "O", "O", "O", "O", "O", "O", "Zr", "Zr", "Zr", "Zr", "Zr", "Zr", "Zr", "Zr", "Ti", "Ti", "Ti", "Pb", "Pb", "Pb", "Pb", "Pb", "Pb", "Pb", "Pb", "Pb", "Pb", "Pb", "O", "O", "O", "O", "O", "O", "O", "O", "O", "O", "O", "O", "O", "O", "O", "O", "O", "O", "O", "O", "O", "O", "O", "O", "O", "O", "O", "O", "O", "O", "O", "O", "O", "O", "O", "O", "O", "O", "O", "Zr", "Zr", "Zr", "Zr", "Zr", "Zr", "Zr", "Zr", "Zr", "Zr", "Zr", "Zr", "Zr", "Sr", "Sr", "Sr", "Sr", "Sr", "Sr", "Sr", "Sr", "Sr", "Sr", "Sr", "Sr", "Sr"], "cell": [[5.812, 0.0, 0.0], [0.0, 5.812, 0.0], [0.051832, -0.055696, 49.062833]], "positions": [[1.269806, 1.635821, 48.787151], [1.236822, 1.671264, 7.860756], [1.25567, 1.651011, 15.997194], [4.14066, 1.199896, 8.403995], [4.159508, 1.179643, 16.540433], [1.742021, 4.536155, 48.795275], [1.709037, 4.571598, 7.86888], [1.727885, 4.551345, 16.005318], [4.612875, 4.10023, 8.41212], [4.631723, 4.079977, 16.548558], [0.37718, 0.013708, 2.041776], [0.396028, -0.006545, 10.178214], [0.414876, 5.785202, 18.314652], [2.589133, 2.913262, 2.114262], [2.607981, 2.893009, 10.2507], [2.626829, 2.872756, 18.387138], [1.453908, 1.536611, 4.324387], [1.472756, 1.516358, 12.460825], [1.491604, 1.496105, 20.597263], [4.270919, 1.437101, 3.819279], [4.289767, 1.416848, 11.955717], [4.308615, 1.396595, 20.092155], [1.559929, 4.354646, 4.317159], [1.578777, 4.334393, 12.453597], [1.597625, 4.31414, 20.590035], [4.37694, 4.255136, 3.81205], [4.395788, 4.234883, 11.948488], [4.414636, 4.21463, 20.084926], [5.453668, 5.778039, 6.094662], [5.472516, 5.757786, 14.2311], [3.241715, 2.878485, 6.022175], [3.260563, 2.858232, 14.158613], [3.279411, 2.837979, 22.295051], [-0.0, 0.0, 0.0], [0.018848, 5.791747, 8.136438], [0.037696, 5.771494, 16.272876], [2.924848, 2.885747, 8.136438], [2.943696, 2.865494, 16.272876], [0.009424, 5.801873, 4.068219], [0.028272, 5.78162, 12.204657], [0.04712, 5.761367, 20.341095], [2.915424, 2.895873, 4.068219], [2.934272, 2.87562, 12.204657], [2.95312, 2.855367, 20.341095], [2.932874, 5.781292, 2.098195], [2.951722, 5.761039, 10.234633], [2.97057, 5.740786, 18.371071], [5.758611, 2.884643, 2.10282], [5.777459, 2.86439, 10.239258], [5.796307, 2.844137, 18.375696], [2.897974, 0.010455, 6.038243], [2.916822, -0.009798, 14.174681], [0.072237, 2.907103, 6.033618], [0.091085, 2.88685, 14.170056], [0.109933, 2.866597, 22.306494], [1.301008, 1.602172, 24.105554], [1.301008, 1.602172, 32.317132], [1.301008, 1.602172, 40.52871], [4.207008, 1.192436, 24.750644], [4.207008, 1.192436, 32.962222], [4.207008, 1.192436, 41.1738], [4.155176, 1.248132, 0.322545], [1.708656, 4.508172, 24.105554], [1.708656, 4.508172, 32.317132], [1.708656, 4.508172, 40.52871], [4.614656, 4.098436, 24.750644], [4.614656, 4.098436, 32.962222], [4.614656, 4.098436, 41.1738], [4.562824, 4.154132, 0.322545], [0.484833, 0.048844, 26.480993], [0.484833, 0.048844, 34.692571], [0.484833, 0.048844, 42.904149], [2.524831, 2.954844, 26.480993], [2.524831, 2.954844, 34.692571], [2.524831, 2.954844, 42.904149], [1.301008, 1.602172, 28.856432], [1.301008, 1.602172, 37.06801], [1.301008, 1.602172, 45.279588], [4.207008, 1.192436, 28.211343], [4.207008, 1.192436, 36.422921], [4.207008, 1.192436, 44.634499], [1.708656, 4.508172, 28.856432], [1.708656, 4.508172, 37.06801], [1.708656, 4.508172, 45.279588], [4.614656, 4.098436, 28.211343], [4.614656, 4.098436, 36.422921], [4.614656, 4.098436, 44.634499], [5.430831, 5.651764, 22.375204], [5.430831, 5.651764, 30.586782], [5.430831, 5.651764, 38.79836], [5.430831, 5.651764, 47.009938], [3.390833, 2.745764, 30.586782], [3.390833, 2.745764, 38.79836], [3.390833, 2.745764, 47.009938], [0.051832, 5.756304, 24.428099], [0.051832, 5.756304, 32.639677], [0.051832, 5.756304, 40.851255], [2.957832, 2.850304, 24.428099], [2.957832, 2.850304, 32.639677], [2.957832, 2.850304, 40.851255], [2.906, 2.906, 0.0], [0.051832, 5.756304, 28.533888], [0.051832, 5.756304, 36.745466], [0.051832, 5.756304, 44.957044], [2.957832, 2.850304, 28.533888], [2.957832, 2.850304, 36.745466], [2.957832, 2.850304, 44.957044], [2.993589, 5.587666, 26.480993], [2.993589, 5.587666, 34.692571], [2.993589, 5.587666, 42.904149], [5.828075, 2.681666, 26.480993], [5.828075, 2.681666, 34.692571], [5.828075, 2.681666, 42.904149], [2.922075, 0.112942, 22.375204], [2.922075, 0.112942, 30.586782], [2.922075, 0.112942, 38.79836], [2.922075, 0.112942, 47.009938], [0.087589, 3.018942, 30.586782], [0.087589, 3.018942, 38.79836], [0.087589, 3.018942, 47.009938]]}, "structure_after_relaxing_A": {"symbols": ["O", "O", "O", "O", "O", "O", "O", "O", "O", "O", "O", "O", "O", "O", "O", "O", "O", "O", "O", "O", "O", "O", "O", "O", "O", "O", "O", "O", "O", "O", "O", "O", "O", "Zr", "Zr", "Zr", "Zr", "Zr", "Zr", "Zr", "Zr", "Ti", "Ti", "Ti", "Pb", "Pb", "Pb", "Pb", "Pb", "Pb", "Pb", "Pb", "Pb", "Pb", "Pb", "O", "O", "O", "O", "O", "O", "O", "O", "O", "O", "O", "O", "O", "O", "O", "O", "O", "O", "O", "O", "O", "O", "O", "O", "O", "O", "O", "O", "O", "O", "O", "O", "O", "O", "O", "O", "O", "O", "O", "Zr", "Zr", "Zr", "Zr", "Zr", "Zr", "Zr", "Zr", "Zr", "Zr", "Zr", "Zr", "Zr", "Sr", "Sr", "Sr", "Sr", "Sr", "Sr", "Sr", "Sr", "Sr", "Sr", "Sr", "Sr", "Sr"], "cell": [[5.812, 0.0, 0.0], [0.0, 5.812, 0.0], [0.051832, -0.055696, 49.062833]], "positions": [[1.343416, 1.541038, 48.72407], [1.236822, 1.671264, 7.860756], [1.197155, 1.688246, 16.055121], [4.14066, 1.199896, 8.403995], [4.089824, 1.128018, 16.455759], [1.671659, 4.444785, 48.67724], [1.709037, 4.571598, 7.86888], [1.713939, 4.54977, 16.035638], [4.612875, 4.10023, 8.41212], [4.649316, 4.048223, 16.505178], [0.258, -0.229444, 2.03028], [0.396028, -0.006545, 10.178214], [0.269567, 5.967767, 18.333791], [2.685569, 2.755123, 2.115367], [2.607981, 2.893009, 10.2507], [2.604594, 2.683914, 18.381585], [1.501561, 1.447774, 4.28147], [1.472756, 1.516358, 12.460825], [1.431854, 1.427815, 20.647355], [4.273879, 1.344382, 3.872844], [4.289767, 1.416848, 11.955717], [4.23043, 1.363357, 20.173779], [1.553461, 4.266093, 4.295661], [1.578777, 4.334393, 12.453597], [1.531243, 4.261201, 20.565796], [4.398252, 4.164517, 3.867187], [4.395788, 4.234883, 11.948488], [4.301551, 4.241291, 20.203999], [5.476898, 5.62255, 6.084722], [5.472516, 5.757786, 14.2311], [3.251224, 2.761525, 6.030016], [3.260563, 2.858232, 14.158613], [3.173095, 2.783865, 22.304135], [0.000282, 0.038732, -0.05313], [0.018848, 5.791747, 8.136438], [0.023505, 5.740646, 16.271002], [2.924848, 2.885747, 8.136438], [2.975957, 2.89057, 16.262371], [0.034083, 5.888538, 4.061639], [0.028272, 5.78162, 12.204657], [0.061656, 5.661734, 20.382608], [2.91581, 3.008816, 4.080038], [2.934272, 2.87562, 12.204657], [3.037856, 2.874157, 20.401174], [2.959087, 6.132176, 2.119659], [2.951722, 5.761039, 10.234633], [3.007615, 5.977973, 18.39134], [5.730764, 3.144159, 2.078345], [5.777459, 2.86439, 10.239258], [6.018385, 2.666771, 18.3565], [2.928947, 0.228027, 6.035693], [2.916822, -0.009798, 14.174681], [0.023689, 3.079449, 6.052478], [0.091085, 2.88685, 14.170056], [0.225996, 2.663674, 22.309601], [1.316271, 1.593594, 24.154108], [1.301008, 1.602172, 32.317132], [1.301501, 1.601063, 40.52398], [4.230986, 1.213896, 24.737349], [4.207008, 1.192436, 32.962222], [4.207437, 1.192358, 41.170372], [4.113203, 1.179657, 0.198459], [1.761999, 4.548316, 24.160334], [1.708656, 4.508172, 32.317132], [1.707539, 4.506809, 40.523787], [4.588705, 4.126415, 24.791979], [4.614656, 4.098436, 32.962222], [4.613689, 4.098744, 41.170785], [4.62364, 4.063777, 0.172984], [0.481245, 0.055181, 26.483624], [0.484833, 0.048844, 34.692571], [0.487105, 0.047963, 42.894391], [2.528717, 2.932492, 26.471168], [2.524831, 2.954844, 34.692571], [2.523129, 2.954011, 42.898011], [1.301089, 1.596342, 28.854963], [1.301008, 1.602172, 37.06801], [1.298016, 1.602834, 45.263608], [4.20675, 1.183452, 28.214305], [4.207008, 1.192436, 36.422921], [4.206918, 1.192119, 44.626435], [1.711103, 4.502425, 28.84985], [1.708656, 4.508172, 37.06801], [1.711965, 4.511404, 45.262321], [4.619473, 4.087451, 28.207487], [4.614656, 4.098436, 36.422921], [4.615837, 4.095459, 44.629139], [5.471891, 5.855667, 22.39466], [5.431095, 5.646983, 30.586548], [5.430831, 5.651764, 38.79836], [5.435878, 5.648614, 46.988469], [3.389272, 2.743623, 30.584229], [3.390833, 2.745764, 38.79836], [3.372019, 2.734296, 47.003928], [0.068827, 5.690306, 24.446464], [0.051832, 5.756304, 32.639677], [0.051333, 5.756107, 40.845337], [2.981378, 2.835086, 24.430258], [2.957832, 2.850304, 32.639677], [2.957467, 2.850038, 40.84833], [2.899464, 2.960464, -0.020067], [0.050903, 5.747756, 28.536975], [0.051832, 5.756304, 36.745466], [0.055623, 5.755616, 44.937842], [2.960397, 2.844965, 28.529443], [2.957832, 2.850304, 36.745466], [2.954278, 2.850895, 44.948527], [2.994637, 5.587936, 26.465168], [2.993589, 5.587666, 34.692571], [2.993523, 5.587126, 42.899342], [5.834124, 2.652146, 26.475563], [5.828075, 2.681666, 34.692571], [5.827564, 2.681267, 42.899169], [2.95796, 0.012422, 22.300831], [2.921452, 0.110909, 30.583145], [2.922075, 0.112942, 38.79836], [2.926879, 0.127327, 47.002556], [0.087809, 3.013572, 30.584238], [0.087589, 3.018942, 38.79836], [0.078993, 3.023223, 47.004323]]}}, "run_times": ["r²SCAN relaxation of a strained layer in the DFT code, 4 runs (20 atoms): 45 to 108 s each on 16 vCPUs (AMD EPYC, Intel Xeon).", "r²SCAN bands and permittivity of a strained layer in the DFT code, 2 runs (20 atoms): 98 to 188 s each on 16 vCPUs (Intel Xeon).", "r²SCAN, HSE06, dielectric-dependent hybrid and spin–orbit levels of a strained layer in the DFT code, 2 runs (20 atoms): 178 to 235 s each on 16 vCPUs (AMD EPYC, Intel Xeon).", "r²SCAN relaxation of the superlattice (120 atoms): 706 s on 16 vCPUs (AMD EPYC)."]}